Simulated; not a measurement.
{"formula": "Ca2Ir2Ge2C", "space_group": "C2/m", "property": "plasma frequency and Fermi velocity", "method": {"name": "r²SCAN", "program": "The DFT code and BoltzTraP2 26.3.1", "known_error": "In our tests on 28 metals, its plasma frequencies missed the measured ones by 13% in the median and were mostly too high, most of all in the magnets Fe and FeSn, at 1.7 and 2.6 times the measured."}, "notes": ["BoltzTraP2 interpolated the bands from 1150 irreducible k-points. The sums over the Fermi surface are at 300 K, without spin–orbit coupling. The plasma frequency is Drude's, unscreened. All electrons are taken to have one mean free path λ, which isn't calculated. Correlations that make electrons heavier are left out."], "structure": {"cell": {"a": 11.197, "b": 4.129, "c": 7.087, "beta": 128.95}, "sites": [["Ca", "4i", 0.4354, 0, 0.7042], ["Ir", "4i", 0.1929, 0, 0.0825], ["Ge", "4i", 0.156, 0, 0.6976], ["C", "2a", 0, 0, 0]], "relaxed_in": "r²SCAN", "starting_structure": "a calculated one from the Alexandria database"}, "values": {"plasma_frequency_eV": 3.43, "rms_fermi_velocity_1e5_m_per_s": 4.44, "resistivity_times_mean_free_path_1e-16_ohm_m2": 20.3, "lowest_plasma_frequency_eV": 2.03, "highest_plasma_frequency_eV": 4.33, "resistivity_times_mean_free_path_along_best_axis_1e-16_ohm_m2": 13.1, "resistivity_times_mean_free_path_along_worst_axis_1e-16_ohm_m2": 45.8}, "ground_state": {"method": "r²SCAN", "program": "dft", "energy_above_hull_meV_per_atom": 13, "magnetic_order": "none"}, "notes_on_the_results": {"notes": ["The plasma frequency is 4.33 eV along b, 3.51 at 3° from the normal to the bc plane and 2.03 at 3° from c, with a root mean square of 3.43. On their own k-mesh, these sums have 0.42 states per eV and atom at the Fermi level.", "The resistivity times λ is 13.1 × 10⁻¹⁶ Ω m² along b, 20.2 at 3° from the normal to the bc plane and 45.8 at 3° from c, with a harmonic mean of 20.3."]}, "run_times": {"this_property": ["r²SCAN single point with band energies, 5 runs (7 atoms, 360 k-points): from 10 s (bands at 163 k-points) to 18 s (bands at 1,150 k-points) on 16 vCPUs (AMD EPYC), summing to 68 s.", "BoltzTraP2, band interpolation and Boltzmann transport, 3 runs (7 atoms, 4 bands): from 4 s (163 irreducible k-points) to 7 s (1,150 irreducible k-points) on 4 vCPUs (Intel Xeon), summing to 16 s.", "Together these used 19 vCPU-minutes."]}}